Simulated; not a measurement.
{"formula": "BaCaSn2O6", "space_group": "Pmn2_1", "property": "spin–orbit splittings at the band edges", "method": {"name": "r²SCAN with spin–orbit coupling", "program": "dft", "known_error": "In our tests on 11 semiconductors with no atom heavier than tellurium, r²SCAN's split-off energies were typically 5% under the measured ones (in Carrier and Wei, arXiv:cond-mat/0403409), while its gaps are usually too narrow, and its spin splittings have had only one test against measurement (Sakano et al., arXiv:1205.3005)."}, "notes": ["The bands, and so the gap, were made self-consistent with spin–orbit coupling, with no atom moved.", "Coordinates of k are in the reciprocal axes of the conventional cell.", "The remaining notes are on the crystal's structure and ground state.", "The gap of an oxide of Zn, Cd, In or tetravalent Sn in r²SCAN is often half the real one."], "structure": {"cell": {"a": 8.077, "b": 5.786, "c": 5.717}, "sites": [["Ba", "2a", 0, 0.2429, 0], ["Ca", "2a", 0, 0.702, 0.4816], ["Sn", "4b", 0.2489, 0.7552, 0.998], ["O", "2a", 0, 0.2803, 0.5459], ["O", "2a", 0, 0.7591, 0.9039], ["O", "4b", 0.2039, 0.9614, 0.2895], ["O", "4b", 0.2177, 0.4923, 0.2402]], "relaxed_in": "r²SCAN", "starting_structure": "a calculated one from the Open Quantum Materials Database"}, "values": {"r²SCAN_gap_without_the_coupling_eV": 2.44, "r²SCAN_gap_with_the_coupling_eV": 2.44, "valence_top_at": "near k = (0, 0.5, 0.46)", "conduction_bottom_at": "Γ", "valence_spin_splitting_meV": 0, "conduction_spin_splitting_meV": 0, "conduction_spin_splitting_coefficient_α_eV_Å": "under 0.05"}, "ground_state": {"method": "r²SCAN", "program": "dft", "energy_above_hull_meV_per_atom": 46, "magnetic_order": "none"}, "notes_on_the_results": {"notes": ["Without the coupling, neither edge is a threefold level that lies clear of the other bands, so no split-off energy is given.", "Spins at the valence edge: the band's two branches lie within 1 meV of each other. The edge lies 0.046 Å⁻¹ from the zone-boundary point k = (0, 0.5, 0.5), where time reversal makes them meet, and 3.8 meV higher than the band there. That is more than the splitting, so the edge has been moved by something else, and no linear coefficient describes it.", "Spins at the conduction edge: the band's two branches lie within 1 meV of each other. Near Γ they have no splitting that is linear in k, or one with a coefficient under 0.05 eV Å."]}, "run_times": {"this_property": ["r²SCAN+SOC single point with band energies (20 atoms, 36 k-points, with a search for the band edges over many further k-points): 1.7 min on 16 vCPUs (AMD EPYC)."]}}